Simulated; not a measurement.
{"formula": "Zn2SnSiN4", "space_group": "Pmn2_1", "property": "point defect", "of": {"defect": "N vacancy", "site": ["N", "2a", 0, 0.6765, 0.3331]}, "method": {"name": "HSE06 supercell at one k-point, with the atoms held where r²SCAN left them after a search in PBEsol, and corrected for its size", "program": "VASP 6.6.1, with our DFT code for the band gap and the permittivities, and pydefect 0.10.1 for the correction", "known_error": "Seven anion vacancies' levels were 0.5 eV from measured ones on average."}, "notes": ["VASP then ran HSE06 on four of the defect's structures and on the perfect cell, with the atoms held. Those are the states that were stable in r²SCAN or might become so, and the hybrid hasn't tested any other charge. The valence-band top is the perfect cell's highest level, moved by r²SCAN's step from its k-point to the true top, and the gap of 2.6 eV is HSE06's by our DFT code. These values leave out spin–orbit coupling, which hardly changes the ground state's gap.", "The remaining notes are on the crystal's structure and ground state.", "The gap in r²SCAN is typically 20 to 30% too narrow, by our tests."], "caution": "Some of these results are doubtful; see the notes after them.", "structure": {"cell": {"a": 6.348, "b": 5.623, "c": 5.256}, "sites": [["Zn", "4b", 0.2486, 0.1654, 0], ["Sn", "2a", 0, 0.347, 0.5001], ["Si", "2a", 0, 0.6733, 0.0013], ["N", "2a", 0, 0.3771, 0.8934], ["N", "2a", 0, 0.6765, 0.3331], ["N", "4b", 0.2246, 0.8224, 0.8881]], "relaxed_in": "r²SCAN", "starting_structure": "a calculated one from the Alexandria database"}, "values": {"host_band_gap_eV": 2.55, "stable_charges": [2, 1, 0], "transition_levels": [{"charges": "+2/+1", "above_valence_band_eV": 0.09, "below_conduction_band_eV": 2.47}, {"charges": "+1/0", "above_valence_band_eV": 2.52, "below_conduction_band_eV": 0.03, "kind": "shallow donor"}]}, "ground_state": {"method": "r²SCAN", "program": "our DFT code", "energy_above_hull_meV_per_atom": 21, "magnetic_order": "none"}, "notes_on_the_results": {"notes": ["Charges from +3 to −1 were calculated, in a supercell of 64 atoms whose images lie 10.0 Å apart. There, at one mean-value k-point, away from Γ, VASP relaxed 13 defect structures with PBEsol, and then, with r²SCAN, the best at each charge that the defect held. A relaxation stops, often at its first step in the second functional, once it is predicted to gain under 4 meV more in the first or 8 meV in the second, and that gain is counted. One that runs out of steps may have up to 50 meV left. The size correction (after Kumagai and Oba) uses a static permittivity of 9.6 to 11.1 by axis. Of three sites it is on the one that is lowest at a charge of +3, by 0.06 and 0.06 eV in PBEsol. Its other charges were started only there, and on another site its levels may differ.", "As the Fermi level rises through the gap, the defect's charge goes from +2 to +1, then 0. (+2/+1) lies 0.09 eV above the valence-band top and 2.47 eV below the conduction-band bottom. (+1/0) is shallow: no deeper state of its electron was found, and a hydrogen-like model with a calculated band mass of 0.23 free-electron masses binds it by roughly 0.029 eV. No negative state was found to be stable in the gap (though the crossing (+1/−1) lies only 0.29 eV inside the conduction band).", "Counting from the valence-band top, the study from r²SCAN's energies, in the same gap, has (+2/+1) at 0.20 eV; (+1/0) shallow, about 0.029 eV from the conduction-band bottom by a hydrogen-like model.", "At a charge of +2, with one unpaired electron and 32% of the atoms' spin on one Sn, its nearest Si (at first 1.74 Å away) moves about 0.35 Å outwards, its 2 nearest Zn (at first 2.03 Å away) move about 0.25 Å outwards, and its nearest Sn (at first 2.05 Å away) moves about 0.05 Å inwards. At a charge of +1, its nearest Si (at first 1.74 Å away) moves about 0.2 Å outwards, its 2 nearest Zn (at first 2.03 Å away) move about 0.15 Å outwards, and its nearest Sn (at first 2.05 Å away) moves about 0.3 Å inwards.", "That near the valence-band top, and at so high a charge, (+2/+1) may not lie in the gap at all, given the error of the correction for the cell's size.", "A shallow level's depth isn't the hybrid's own, since the model takes its mass and permittivity from the study in r²SCAN. HSE06 often makes so wide a gap too narrow, by a few tenths of an eV or, in the widest, by over 2 eV, so levels may lie further from one edge or both than is given, and one just inside the true gap may be missed."]}, "run_times": {"this_property": ["Our DFT code, r²SCAN single point (16 atoms, 48 k-points): 18 s on 4 vCPUs (Intel Xeon Platinum 8124M).", "Our DFT code, HSE06 single point (16 atoms, 54 k-points): 41 s on 16 vCPUs (AMD EPYC).", "Our DFT code, r²SCAN single point with band energies (16 atoms, 108 k-points, bands at 4 k-points): 18 s on 4 vCPUs (AMD EPYC).", "Our DFT code, r²SCAN DFPT Γ-point phonons, permittivity and Born charges with their ground state (16 atoms, 96 k-points, further k-points of its own for the field's response): 69 s on 16 vCPUs (AMD EPYC).", "pydefect, finite-size charge corrections, 17 runs: 2 to 3 s each on 4 vCPUs, summing to 39 s.", "Its runs, timed or not, include those on the perfect crystal, and the semilocal search for the defect's structures."]}}